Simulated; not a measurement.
{"formula": "Li2PdO2", "space_group": "Immm", "property": "point defect", "of": {"defect": "Mg on Li's site"}, "method": {"name": "r²SCAN supercell at one k-point, searched from several starting structures in PBEsol, corrected for its size, and set against HSE06's band edges", "program": "VASP 6.6.1, with our DFT code for the band edges and the permittivity, and pydefect 0.10.1 for the correction"}, "notes": ["Charges from +1 to −1 were calculated, in a supercell of 80 atoms whose images lie 9.6 Å apart. There, at one mean-value k-point, away from Γ, VASP relaxed ten defect structures with PBEsol, and then, with r²SCAN, the best at each charge that the defect held. A relaxation stops, often at its first step in the second functional, once it is predicted to gain under 4 meV more in the first or 8 meV in the second, and that gain is counted. One that runs out of steps may have up to 50 meV left. The size correction (after Kumagai and Oba) uses a static permittivity of 5.7 to 14.4 by axis.", "Only the nearest neighbours are listed, so longer bonds may be left out. In such a compound of Pd, HSE06's gap may be too wide as well as too narrow, and the levels' depths err with it. The edges' error also passes into the formation energies of charged states, and of those with a shallow or localised carrier.", "The remaining notes are on the crystal's structure and ground state.", "In our tests on compounds of Rh, Ir, Pd, Pt or Au with oxygen or a halogen, the gap in r²SCAN was typically 30 to 50% narrower than HSE06's, which may itself be too wide."], "caution": "Some of these results are doubtful; see the notes after them.", "structure": {"cell": {"a": 2.991, "b": 3.743, "c": 9.203}, "sites": [["Li", "4i", 0, 0, 0.2992], ["Pd", "2a", 0, 0, 0], ["O", "4j", 0.5, 0, 0.1509]], "relaxed_in": "r²SCAN", "starting_structure": "a measured one from the Crystallography Open Database"}, "values": {"host_band_gap_eV": 3.2, "stable_charges": [1, 0], "further_charges_may_be_stable": true, "transition_levels": [{"charges": "+1/0", "above_valence_band_eV": 2.12, "below_conduction_band_eV": 1.08, "kind": "electron localised at the defect"}], "formation_energy_with_fermi_level_at_valence_band_top_eV": {"+1": -0.07, "0": 2.04}, "formation_energy_with_fermi_level_in_mid_gap_eV": 1.52, "growth_for_these_energies": {"favours_the_defect": "most", "chemical_potentials_from_elements_at_0_K_eV": {"Mg": -4.4, "Li": -2.2}, "in_equilibrium_with": ["elemental Pd", "solid MgO from the Materials Project"]}, "unpaired_electrons": {"+1": 0, "0": 1}, "capture_of_a_carrier": {"charge_before": 0, "captures": "hole", "zero_phonon_line_eV": 2.12, "relaxation_energy_eV": 0.81, "mean_phonon_energy_meV": 63, "huang_rhys_factor": 12.9, "classical_barrier_to_nonradiative_capture_eV": 0.53, "emission_peak_if_radiative_eV": 1.31, "emission_width_at_300_K_eV": 0.58}}, "ground_state": {"method": "r²SCAN", "program": "our DFT code", "energy_above_hull_meV_per_atom": 0, "magnetic_order": "none"}, "notes_on_the_results": {"notes": ["Aligned by the mean electrostatic potential, HSE06's valence-band top lies 0.96 eV below r²SCAN's, and its conduction-band bottom 0.66 eV above r²SCAN's, whose gap is 1.57 eV with the supercell's settings. Unless it is said below, a deep level stays put while those edges move, so its depth changes by that edge's shift.", "At the level (+1/0) the electron is localised on a single Pd (one with 4 O neighbours). Its energy is taken from the orbital that it fills, in the distorted cell with that orbital empty, since r²SCAN would spread it out, and moves with the conduction-band bottom from r²SCAN to HSE06. It isn't known whether the defect can turn negative, since no starting structure put a second electron into the first one's distortion.", "At a charge of +1, it has 4 O at 1.95 to 2.00 Å, where Li had 4 O at 1.93 to 2.02 Å. At a charge of 0 the defect has the localised electron. 58% of its orbital is on one Pd, with 33% in all on four O nearby. The Pd's 4 bonds to O, of 2.02 to 2.06 Å, lengthen by between 0.11 and 0.15 Å.", "At a charge of 0 the defect can capture a hole from the valence-band top, which frees 2.12 eV. The atoms then move, by 1.5 amu^½ Å in mass-weighted distance, and give 0.81 eV to phonons, so the emission peaks at 1.31 eV. Of that relaxation, 0.20 eV is the correction for the cell's size, mostly for the ions' polarisation beyond it. The motion and its forces are only those within the cell. By the forces that set off that motion, the phonons' mean energy is 63 meV, and so the Huang–Rhys factor is 13. That makes the band 0.53 eV wide at half its height in the cold, and 0.58 eV at 300 K. The two states' parabolas cross 0.53 eV up, which is the classical barrier to capture without light. Any error in HSE06's gap passes into these energies. Stiff modes rule the phonons' mean energy, so the Huang–Rhys factor is a lower bound. The hole is taken from its band's edge, though by this method it first traps itself in this crystal, by perhaps 0.23 eV, which would lower the zero-phonon line by as much. In our tests in GaN, this method's emission peaks were 0.15 to 0.9 eV too low.", "At a charge of −1 the extra electrons spread widely from each of the search's usual starting structures that settled in PBEsol, whose conduction band lies too low. So four distorted starting structures were relaxed again at a k-point where that band lies 0.31 eV higher. None gave a settled structure with those electrons localised in the gap. A DX centre isn't ruled out.", "By this method an electron also traps itself in the perfect crystal, by 0.45 eV, so no more than the rest of its depth binds it to the defect.", "O₂ is taken as no richer than at 1000 K and 1 bar, and all else is at 0 K. With the Fermi level less than 0.07 eV above the valence-band top its energy is below zero, so it would form until it had pushed the Fermi level back."], "on_the_method": {"known_error": "Twenty donors' levels were 0.15 eV from measured ones on average, but the seven deeper than 0.1 eV were 0.4 off and the worst 1.4; formation energies were 0.5 eV off for Schottky and Frenkel pairs, nearly all in halides, and a like calculation of neutral oxygen vacancies was 0.8 eV off."}}, "run_times": {"this_property": ["Our DFT code, r²SCAN single point (5 atoms, 200 k-points): 5 s on 4 vCPUs (AMD EPYC).", "Our DFT code, HSE06 single point with band energies (5 atoms, 243 k-points, bands at 6 k-points): 20 s on 16 vCPUs (AMD EPYC).", "Our DFT code, r²SCAN single point with band energies (5 atoms, 384 k-points, bands at 4 k-points): 7 s on 4 vCPUs (AMD EPYC).", "Our DFT code, r²SCAN DFPT Γ-point phonons, permittivity and Born charges with their ground state (5 atoms, 320 k-points, further k-points of its own for the field's response): 16 s on 16 vCPUs (AMD EPYC).", "pydefect, finite-size charge corrections, 17 runs: 2 to 5 s each on 4 vCPUs (AMD EPYC), summing to 49 s.", "Its runs, timed or not, include those on the perfect crystal, and any on an element, but not those behind its hull of competing phases."]}}